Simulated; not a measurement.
{"formula": "Cd4Te3Se", "space_group": "P-43m", "property": "point defect", "of": {"defect": "N on Te's site"}, "method": {"name": "r²SCAN+rVV10 supercell at one k-point, searched from several starting structures in PBEsol, corrected for its size, and set against HSE06's band edges", "program": "VASP 6.6.1, with our DFT code for the band edges and the permittivity, and pydefect 0.10.1 for the correction", "known_error": "Twenty-four acceptors' levels were 0.26 eV from measured ones on average, and mostly too deep; formation energies were 0.5 eV off for Schottky and Frenkel pairs, nearly all in halides, and a like calculation of neutral oxygen vacancies was 0.8 eV off."}, "notes": ["Charges from +1 to −1 were calculated, in a supercell of 48 atoms whose images lie 11.1 Å apart. There, at one mean-value k-point, away from Γ, VASP relaxed seven defect structures with PBEsol, and then, with r²SCAN+rVV10, the best at each charge that the defect held. A relaxation stops, often at its first step in the second functional, once it is predicted to gain under 4 meV more in the first or 8 meV in the second, and that gain is counted. One that runs out of steps may have up to 50 meV left. The size correction (after Kumagai and Oba) uses a static permittivity of 10.5.", "N₂ is taken as no richer than at 1000 K and 1 bar, and all else is at 0 K.", "Only the nearest neighbours are listed, so longer bonds may be left out.", "The remaining notes are on the crystal's structure and ground state.", "Without spin–orbit coupling, a narrow gap in r²SCAN+rVV10 of a compound of Sb, Te, Hg or Tl can be too wide as well as too narrow.", "With spin–orbit coupling a gap in r²SCAN+rVV10 is usually too narrow, so it needn't be nearer the real one than the gap without."], "caution": "Some of these results are doubtful; see the notes after them.", "values": {"host_band_gap_eV": 1.44, "stable_charges": [0, -1], "transition_levels": [{"charges": "0/-1", "above_valence_band_eV": 0.08, "below_conduction_band_eV": 1.36, "kind": "shallow acceptor"}], "formation_energy_with_fermi_level_at_valence_band_top_eV": {"0": 3.49, "-1": 3.57}, "formation_energy_with_fermi_level_in_mid_gap_eV": 2.85, "growth_for_these_energies": {"favours_the_defect": "most", "chemical_potentials_from_elements_at_0_K_eV": {"N": -1.03, "Te": -1.03}, "in_equilibrium_with": ["the phases into which the crystal would decompose, in its place", "elemental Cd", "N₂ gas at 1000 K and 1 bar", "solid CdSe from the Materials Project"]}}, "structure": {"cell": {"a": 6.414}, "sites": [["Cd", "4e", 0.2409, 0.2409, 0.2409], ["Te", "3c", 0, 0.5, 0.5], ["Se", "1a", 0, 0, 0]], "relaxed_in": "r²SCAN+rVV10", "starting_structure": "an ordered model of a disordered alloy, made by putting other elements into a structure from the Materials Project or the Crystallography Open Database and relaxing it with the learned potential PET-OMat"}, "ground_state": {"method": "r²SCAN+rVV10", "program": "our DFT code", "energy_above_hull_meV_per_atom": 11, "magnetic_order": "none"}, "notes_on_the_results": {"notes": ["Aligned by the mean electrostatic potential, HSE06's valence-band top lies 0.23 eV below r²SCAN+rVV10's, and its conduction-band bottom 0.20 eV above r²SCAN+rVV10's, whose gap is 1.01 eV with the supercell's settings. These values leave out spin–orbit coupling, which narrows the ground state's gap by 0.23 eV. Unless it is said below, a deep level stays put while those edges move, so its depth changes by that edge's shift.", "The level (0/−1) is shallow: no deeper state of its hole was found by a search that began in PBEsol, and a hydrogen-like model with a calculated band mass of 0.62 free-electron masses binds it by roughly 0.078 eV.", "At a charge of −1, it has 4 Cd at 2.20 Å, where Te had 4 Cd at 2.81 Å.", "These energies put the crystal 11 meV per atom above its competing phases of other formulas, which is within the functional's error, so it is taken as level with them, which narrows the chemical potentials' range or fixes them.", "At a charge of +1 at least one starting structure didn't settle, or rearranged the whole cell, and is left out.", "These numbers aren't settled, and are only for information. With the Fermi level at the valence-band top, the formation energy came out at 4.88 eV at a charge of +1.", "Another form of this crystal is 3 meV per atom lower, so this one may be unstable to a distortion that this supercell can't hold."]}, "run_times": {"this_property": ["Our DFT code, r²SCAN single point, 2 runs (8 atoms): 7 s (32 k-points) and 11 s (128 k-points) on 4 vCPUs (AMD EPYC).", "Our DFT code, r²SCAN single point with band energies, 3 runs (8 atoms): from 4 s (32 k-points, bands at 2 k-points) to 10 s (5×5×5 k-mesh, bands at 4 k-points) on 4 vCPUs (AMD EPYC), summing to 21 s.", "Our DFT code, HSE06 single point (8 atoms, 54 k-points): 25 s on 16 vCPUs (AMD EPYC).", "Our DFT code, r²SCAN DFPT Γ-point phonons, permittivity and Born charges with their ground state (8 atoms, 5×5×5 k-mesh, 7×7×7 k-mesh for the density and further k-points of its own for the field's response): 68 s on 16 vCPUs (AMD EPYC).", "pydefect, finite-size charge corrections, 9 runs: 2 s each on 4 vCPUs, summing to 18 s.", "Its runs, timed or not, include those on the perfect crystal, and any on an element, but not those behind its hull of competing phases."]}}